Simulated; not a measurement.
{"formula": "LaIr3", "space_group": "R-3m", "property": "relaxed structure and ground state", "method": {"name": "LAK", "program": "VASP 6.6.1", "in_general": "The crystal is relaxed with density functional theory in VASP, a plane-wave PAW code, using LAK, a meta-GGA functional, with spin. DFT starts from a learned potential's guess (PET-MAD or PET-OMat) where that lies near the starting structure, and from the starting structure too where the guess goes far. A few collinear magnetic orders are tried wherever a moment survives, and the relaxation keeps the starting symmetry unless such an order lowers it. All this is at 0 K, for perfectly ordered crystals, without zero-point energy, spin–orbit coupling, a Hubbard U or long-range dispersion forces. VASP gives the energies, forces and stresses, and our own optimiser moves the atoms and the cell, with the stress corrected for the finite cutoff."}, "structure": {"cell": {"a": 5.457, "c": 26.802}, "sites": [["La", "3a", 0, 0, 0], ["La", "6c", 0, 0, 0.1396], ["Ir", "3b", 0, 0, 0.5], ["Ir", "6c", 0, 0, 0.3304], ["Ir", "18h", 0.1629, 0.8371, 0.4129]], "relaxed_in": "LAK", "starting_structure": "a calculated one from the Materials Project", "before_relaxation": {"space_group": "R-3m", "cell": {"a": 5.393, "c": 26.583}, "sites": [["La", "3a", 0, 0, 0], ["La", "6c", 0, 0, 0.1396], ["Ir", "3b", 0, 0, 0.5], ["Ir", "6c", 0, 0, 0.3313], ["Ir", "18h", 0.1641, 0.8359, 0.4134]]}}, "values": {"volume_Å3_per_atom": 19.2, "density_g_per_cm3": 15.47, "formation_energy_eV_per_atom": -0.605, "band_gap_eV": 0.0, "magnetic_order": "none"}, "notes_on_the_results": {"notes": ["Relaxed LaIr₃: space group R-3m, 12 atoms in the primitive cell, 19.20 Å³ per atom, 15.47 g/cm³", "Neighbours: La1 has 18 Ir (6 at 3.15 and 12 at 3.46 Å) and 2 La at 3.74 Å. La2 has 12 Ir (6 at 3.17, 3 at 3.23 and 3 at 3.46 Å) and 4 La (3 at 3.47 and 1 at 3.74 Å). Ir1 has 6 Ir at 2.80 Å and 6 La at 3.23 Å [icosahedron]. Ir2 has 9 Ir (3 at 2.61, 3 at 2.69 and 3 at 3.15 Å) and 3 La at 3.15 Å. Ir3 has 7 Ir at 2.61 to 2.80 Å and 5 La (2 at 3.17 and 3 at 3.46 Å) [icosahedron].", "Formation energy: −0.605 eV per atom, from double hcp La (space group P6_3/mmc, antiferromagnetic in LAK, unlike the real metal) and fcc Ir (space group Fm-3m).", "Magnetism: no moments. No lower state came from starting with parallel spins.", "Band gap (LAK): none, so it is a metal. The density of states at the Fermi level, averaged over about 0.1 eV, is 0.77 per eV per atom."]}, "run_times": {"this_calculation": ["VASP, LAK single point, 3 runs (12 atoms, light settings): from 6.6 min (25 k-points, spin-polarised) to 13 min (108 k-points) on 4 vCPUs (Intel Xeon), summing to 32 min.", "VASP, LAK single point (12 atoms, 242 k-points): 9.1 min on 16 vCPUs (AMD EPYC).", "The learned potential PET-OMat, finite-difference Hessian to precondition DFT's relaxation (12 atoms): 10 s on 4 vCPUs (Intel Xeon).", "VASP, LAK relaxation (12 atoms, 108 k-points, 4 steps): 7.0 min on 16 vCPUs (Intel Xeon).", "VASP, LAK single point with band energies (12 atoms, 196 k-points, bands at 68 k-points): 13 min on 16 vCPUs (Intel Xeon).", "Together these used 10 vCPU-hours."]}}